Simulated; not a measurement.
{"formula": "YbP", "space_group": "Fm-3m", "property": "relaxed structure and ground state", "method": {"name": "B3LYP", "program": "dft", "in_general": "The crystal is relaxed with density functional theory in a plane-wave PAW code, using B3LYP, a hybrid functional that was fitted to molecules, with a fifth of exact exchange, with spin. DFT starts from a learned potential's guess (PET-MAD or PET-OMat) where that lies near the starting structure, and from the starting structure too where the guess goes far. A few collinear magnetic orders are tried wherever a moment survives, and the relaxation keeps the starting symmetry unless such an order lowers it. All this is at 0 K, for perfectly ordered crystals, without zero-point energy, spin–orbit coupling, a Hubbard U or long-range dispersion forces. Here r²SCAN relaxes each crystal first and searches its magnetic orders. B3LYP then relaxes it again on a coarser k-mesh, and its energy is corrected to the usual mesh by the change that r²SCAN shows between the two. In HSE06, where we tested it, that leaves an error of about 2 meV per atom in an insulator, and up to 20 in a metal. Where both functionals give a crystal no moments and a gap of over 0.15 eV, and r²SCAN shows that the coarser mesh displaces its structure, that is corrected in the same way."}, "notes": ["Yb's 4f electrons are in the valence. Functionals often place such levels poorly, and we haven't tested B3LYP on them.", "B3LYP began from r²SCAN's result, and ran on a coarser k-mesh. Its energy is corrected to the usual mesh by the change that r²SCAN shows between the two, which in a metal leaves it uncertain by 5 to 20 meV per atom."], "caution": "Some of these results are doubtful; see the notes after them.", "values": {"volume_Å3_per_atom": 22.53, "density_g_per_cm3": 7.52, "formation_energy_eV_per_atom": -1.267, "band_gap_eV": 0.0, "magnetic_order": "antiferromagnetic", "net_spin_moment_μB_per_formula_unit": 0.0, "largest_atomic_spin_moment_μB": 0.92}, "structure": {"cell": {"a": 5.649}, "sites": [["Yb", "4a", 0, 0, 0], ["P", "4b", 0.5, 0.5, 0.5]], "relaxed_in": "B3LYP", "starting_structure": "a calculated one from the Materials Project", "before_relaxation": {"space_group": "Fm-3m", "cell": {"a": 5.8}, "sites": [["Yb", "4a", 0, 0, 0], ["P", "4b", 0.5, 0.5, 0.5]]}}, "notes_on_the_results": {"notes": ["Relaxed YbP: space group Fm-3m, 2 atoms in the primitive cell, 22.53 Å³ per atom, 7.52 g/cm³", "Neighbours: Yb has 6 P at 2.82 Å [YbP₆ octahedron]. P has 6 Yb at 2.82 Å. The shortest Yb–Yb distance is 3.99 Å.", "Formation energy: −1.267 eV per atom, from fcc Yb (space group Fm-3m) and black P (space group Cmce; measured enthalpies start from red P or else from white P, which lies higher).", "Magnetism: undecided, since no other order was obtained on this structure. The results here are for the one that reached it, which is antiferromagnetic, with no net moment. That doubt is from r²SCAN's search. Spins are opposed in half of the Yb–Yb pairs at 3.99 Å and in all at 5.65 Å. The spins form alternating (111) layers, 3.3 Å apart. The moments within atomic spheres, whose radii are about 0.4 of each atom's shortest bond and so grow with it, are Yb ±0.92 μB. This order is the lowest that a search in r²SCAN found from four collinear starts.", "This order strains the crystal by up to 1.2%, which is averaged out in the structure above.", "r²SCAN had relaxed the crystal to 22.02 Å³ per atom.", "Band gap (B3LYP): none, so it is a metal. The run keeps the crystal's symmetry, so it would miss a gap that needs orbitals or charges to order."]}, "run_times": {"this_calculation": ["r²SCAN single point, 9 runs: from 2 s (2 atoms, 11×11×11 k-mesh, light settings) to 1.9 min (4 atoms, 864 k-points, spin-polarised, light settings) on 4 vCPUs, summing to 4.3 min.", "r²SCAN single point, 2 runs (4 atoms, 2,704 k-points, spin-polarised): 45 to 57 s each on 16 vCPUs.", "r²SCAN relaxation, 2 runs (2 atoms, spin-polarised): 38 s (17×17×17 k-mesh, 4 steps) and 81 s (12×12×12 k-mesh, 5 steps) on 4 vCPUs.", "r²SCAN relaxation, 2 runs (4 atoms, 2,916 k-points, spin-polarised): 59 s (5 steps) and 2.1 min (4 steps) on 16 vCPUs (AMD EPYC).", "B3LYP relaxation (4 atoms, 256 k-points, spin-polarised, 4 steps): 4.6 min on 16 vCPUs (AMD EPYC).", "Together these used 2.9 vCPU-hours."]}}